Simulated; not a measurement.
{"formula": "GaAl3N4", "space_group": "Pmn2_1", "property": "orbital make-up of the electronic states", "method": {"name": "r²SCAN, with Löwdin's projections of the states", "program": "our DFT code", "known_error": "In our tests on 61 crystals, our DFT code and VASP agreed within 0.05 eV on a centre and 1 point on a share nine times in ten, but another choice of orbitals often changes a share by 10 to 60% of itself, and typically moves a centre by 0.1 eV, or by 0.3 for an early metal's d and 0.7 for a metal's p."}, "notes": ["Our DFT code projects the states on free atoms' orbitals, made orthogonal by Löwdin's method, and our own script averages over energy, so counts and shares are approximate.", "A shell's centre is the mean energy of the middle 80% of its filled states, over all its element's atoms, and its marks are the means around their 10% and 90% points. Its count includes its share of the bonds, so a formally empty shell has one too.", "What a shell has below the lowest energy that is counted, as in the 2s bands of N, O and F, is left out, so its count can be short.", "Energies are from the valence-band top, and states are counted down to −12 eV, or −17 for Ga 4s. A shell may have gaps between its marks, so its centre is a mean and needn't be a level. Weight in a distant band can pull a mark far out, and the centre too.", "The shares of the highest filled and the lowest empty state are means over any states that are degenerate with them. Those within 0.3 eV can differ, since a flatter band nearby can outweigh that state.", "The remaining notes are on the crystal's structure and ground state.", "The gap in r²SCAN is typically 20 to 30% too narrow, by our tests."], "caution": "Some of these results are doubtful; see the notes after them.", "structure": {"cell": {"a": 6.248, "b": 5.41, "c": 5.039}, "sites": [["Ga", "2a", 0, 0.1661, 0], ["Al", "2a", 0, 0.8314, 0.4996], ["Al", "4b", 0.2499, 0.3339, 0.4995], ["N", "2a", 0, 0.1651, 0.3899], ["N", "2a", 0, 0.8248, 0.876], ["N", "4b", 0.2444, 0.6631, 0.3758]], "relaxed_in": "r²SCAN", "starting_structure": "a calculated one from the Alexandria database"}, "values": {"filled_shells": {"Ga 4s": {"electrons_per_atom": 0.7, "centre_eV": -6.82, "lower_mark_eV": -14.8, "upper_mark_eV": -3.0}, "Ga 4p": {"electrons_per_atom": 1.0, "centre_eV": -2.87, "lower_mark_eV": -5.2, "upper_mark_eV": -0.9}, "Al 3p": {"electrons_per_atom": 0.8, "centre_eV": -3.0, "lower_mark_eV": -5.4, "upper_mark_eV": -1.1}, "N 2p": {"electrons_per_atom": 4.5, "centre_eV": -2.37, "lower_mark_eV": -5.1, "upper_mark_eV": -0.7}}, "shares_within_0.3_eV_of_the_valence_band_top_percent": {"N 2p": 94, "Al 3p": 1, "Ga 4p": 1, "the rest": 3}, "shares_within_0.3_eV_of_the_conduction_band_bottom_percent": {"Ga 4s": 17, "N 2p": 7, "Al 3p": 3, "Ga 4p": 2, "the rest": 72}, "shares_of_the_highest_filled_state_percent": {"N 2p": 95, "Ga 4p": 1, "Al 3p": 1, "the rest": 3}, "shares_of_the_lowest_empty_state_percent": {"Ga 4s": 18, "N 2p": 3, "the rest": 78}}, "ground_state": {"method": "r²SCAN", "program": "our DFT code", "energy_above_hull_meV_per_atom": 2, "magnetic_order": "none"}, "notes_on_the_results": {"notes": ["The rest of the states lies in shells that aren't named, such as most elements' outer s, or in no orbital, as between the atoms. At the conduction-band bottom it is so large that the named shells are a poor description."]}, "run_times": {"this_property": ["Our DFT code, r²SCAN single point with density of states (16 atoms, 100 k-points, 990-point k-mesh for the density of states): 19 s on 16 vCPUs (AMD EPYC)."]}}